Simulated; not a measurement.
{"material": "amorphous SiO₂/largely crystalline HfO₂ with an oxide layer of 75% Pb and 25% Cs", "family": "dipole layers between amorphous silica and largely crystalline hafnia", "design": {"dopant": "Cs", "codopant": "Pb", "share": 75}, "added_cations_1e14_per_cm2": {"Cs": 1.81, "Pb": 5.44}, "method": "Learned potentials made this structure. NEP89 quenched the two films, and PET-MAD relaxed them, and then, with every mass set to 25 u, melted the middle of the stack at 5000 K, held it at 3200 K for 4.5 ps, cooled it to 1400 K in 9 ps and then to 100 K, and relaxed it. r²SCAN at 500 eV (PAW, Γ point, dipole correction) then relaxed it for up to 12 steps, towards 0.12 eV/Å. Atoms tagged 0 stayed where the potentials put them, and those tagged 2 moved as one body. The undoped stacks' and crystalline oxides' values were calculated beforehand in the DFT code, with the same PAW files. A threshold shift is the vacuum step of a blank, which is the same stack with a layer of HfO₂, less this stack's.", "check_against_measurements": "This method missed its check: for six elements, differences between mean shifts were 0.32 V off, where 0.25 was allowed and predicting no change gives 0.44. That supports a large change's direction, and not its size. The other quantities are unchecked. No measured shift was compared for Cs. No measured shift was compared for Pb.", "limits": "There is no silicon channel, gate metal or fixed charge, and the layer was put at the interface by hand. The potentials have no explicit long-range electrostatics. PET-MAD's energies favour large dipoles more than r²SCAN's do, so it probably exaggerates differences between layers. The slab's free faces can set its gap. The melt's height is fixed by an assumed volume for each oxide, which the added thickness mostly repeats.", "note": "This is one small glass. Its step scatters from glass to glass by 0.6 to 1.2 V, depending on the layer, so only the mean of many is a prediction. A state's shares are as the DFT code divides it among the atoms, and another division would give other shares.", "zero_of_the_shifts": "The blank only adds HfO₂ to HfO₂, which should shift nothing, yet its vacuum step lies 0.26 ± 0.05 V from that of the stack with no layer, for an unknown cause. So the zero of these shifts is unsure by about that much, and those from the blank were mostly more negative than the measured ones.", "threshold_shift_of_all_cells_V": {"mean": -1.32, "standard_error": 0.08, "cells": 127, "mean_from_the_stack_with_no_layer": -1.052}, "r2SCAN": {"vacuum_step_hafnia_less_silica_eV": -0.14, "slab_gap_eV": 2.719, "highest_filled_state_shares": {"O": 0.74, "Si": 0.0, "Hf": 0.05, "Pb": 0.21, "Cs": 0.0}, "lowest_empty_state_shares": {"O": 0.38, "Si": 0.01, "Hf": 0.05, "Pb": 0.54, "Cs": 0.02}, "threshold_shift_V": -1.212, "largest_force_left_eV_per_angstrom": 0.079, "dopants": {"Cs": {"effective_coordination_number": 3.67, "oxygen_bond_angstrom": 3.028, "share_of_its_oxygens_on_Si": 0.33, "share_of_its_oxygens_on_Hf": 0.78}, "Pb": {"effective_coordination_number": 3.15, "oxygen_bond_angstrom": 2.286, "share_of_its_oxygens_on_Si": 0.31, "share_of_its_oxygens_on_Hf": 0.75}}, "Si_O_Si_bridges": 43, "oxygens_on_one_Si": 10, "O_O_bonds": 0}, "structure_from_the_learned_potentials": {"cell_angstrom": [10.5, 10.5, 30.0], "elements": "O O O O Si O O Si O Si O Si O O O O O Si Si O O Si Si Si O Si O O O Si O O O Si Si O O O Si O Si O O Si O Si O O Si O O O O O Si O O O O O O Si O Si Si O O O Si O O Si O O Hf O O O O O Hf O Hf Hf O O O Hf Hf O Hf Hf O O Hf Hf O O O O O O O O O Hf O O Hf Hf O O O O O O O Hf O O O Hf Hf Hf O Hf Hf O O O Hf O O O Hf O O O Hf O Hf O Hf O Pb O Pb Pb O O Cs O O O Pb Pb Cs O Pb", "tags": "111010101100111010101010011111110101000001110000000000011001110011110001112212122212112122222111111122121221212212112121112111222212211221112122111111111111111", "positions_angstrom": [[4.384, 3.159, 12.08], [7.735, 8.111, 10.082], [9.786, 2.757, 12.032], [5.884, 2.443, 5.689], [0.481, 1.783, 11.555], [0.564, 1.267, 5.604], [5.788, 0.3, 13.017], [8.22, 1.629, 8.489], [1.895, 6.92, 9.819], [3.179, 6.011, 10.288], [4.979, 0.571, 7.455], [3.121, 4.092, 7.872], [4.668, 8.798, 11.945], [0.865, 9.318, 10.045], [1.669, 8.542, 12.556], [8.508, 2.124, 5.45], [8.782, 8.702, 15.25], [9.2, 8.319, 6.066], [1.823, 8.415, 9.127], [8.0, 7.351, 5.46], [5.452, 0.363, 10.269], [5.835, 0.018, 8.708], [7.722, 7.698, 14.513], [1.862, 1.843, 8.966], [3.276, 1.653, 5.82], [4.555, 8.021, 9.058], [8.354, 2.127, 9.999], [3.279, 4.765, 9.329], [9.744, 8.342, 11.756], [0.572, 9.278, 11.645], [9.054, 6.058, 9.322], [3.024, 5.805, 11.876], [7.012, 6.582, 7.737], [8.144, 8.656, 11.561], [3.934, 6.487, 6.359], [3.315, 9.031, 9.351], [9.583, 1.3, 7.686], [5.411, 6.386, 5.665], [4.66, 1.943, 6.639], [0.157, 7.94, 5.417], [6.974, 6.236, 6.136], [0.314, 0.291, 12.145], [3.143, 2.016, 9.924], [8.294, 2.963, 11.371], [1.915, 0.639, 7.875], [9.534, 1.0, 6.082], [1.792, 3.168, 8.004], [2.84, 7.321, 5.5], [8.152, 7.243, 8.698], [7.395, 0.229, 8.301], [2.162, 9.77, 5.614], [4.149, 7.168, 7.801], [7.429, 4.682, 5.818], [3.195, 5.057, 6.584], [1.643, 8.293, 5.997], [3.465, 0.617, 12.012], [4.581, 6.877, 10.22], [9.048, 9.944, 5.815], [7.467, 2.858, 7.731], [7.514, 7.901, 12.848], [7.227, 2.265, 12.359], [4.87, 10.372, 11.75], [4.41, 3.12, 7.728], [1.981, 0.748, 6.229], [3.295, 2.169, 11.544], [0.583, 1.738, 9.947], [5.797, 8.901, 8.653], [1.799, 2.533, 12.138], [7.337, 3.072, 6.123], [9.196, 7.953, 7.669], [1.437, 8.235, 7.594], [7.331, 0.722, 12.903], [0.353, 0.466, 20.09], [6.715, 6.434, 17.335], [2.172, 0.467, 24.155], [0.42, 6.866, 24.579], [2.25, 6.154, 19.825], [2.176, 9.714, 22.571], [5.566, 8.721, 18.817], [5.673, 9.721, 22.567], [9.172, 0.468, 24.153], [5.673, 7.194, 22.768], [8.76, 0.082, 16.027], [5.672, 0.471, 24.152], [2.505, 9.035, 18.777], [7.367, 0.399, 20.3], [5.672, 1.944, 22.762], [3.354, 7.584, 12.755], [7.424, 8.308, 23.051], [7.423, 4.425, 24.524], [5.672, 5.72, 24.156], [0.424, 3.053, 23.053], [3.924, 4.425, 24.528], [0.448, 3.54, 20.809], [3.656, 7.407, 19.226], [7.353, 1.572, 18.685], [8.922, 3.008, 18.733], [7.827, 5.551, 19.99], [5.555, 4.703, 15.355], [8.97, 0.287, 18.224], [0.423, 4.423, 24.524], [9.173, 7.189, 22.758], [8.858, 8.198, 18.816], [7.426, 6.868, 24.578], [7.386, 8.416, 20.929], [7.424, 3.058, 23.05], [2.173, 7.186, 22.765], [8.155, 6.151, 14.683], [3.922, 8.306, 23.055], [9.028, 4.066, 20.413], [7.423, 9.676, 24.526], [0.421, 9.673, 24.522], [7.388, 3.11, 20.954], [2.173, 1.936, 22.763], [3.659, 0.571, 20.67], [3.952, 8.519, 20.96], [3.921, 6.866, 24.583], [5.817, 4.422, 20.389], [9.174, 1.939, 22.763], [7.004, 0.911, 16.747], [4.055, 3.56, 20.892], [2.27, 4.295, 20.324], [3.922, 3.057, 23.053], [5.111, 6.564, 15.945], [3.683, 6.955, 14.505], [2.02, 9.919, 20.493], [2.172, 5.717, 24.156], [5.672, 4.472, 22.569], [3.922, 1.616, 24.579], [3.924, 9.675, 24.528], [9.176, 9.604, 20.228], [7.422, 1.618, 24.576], [9.17, 9.717, 22.568], [5.339, 0.887, 18.722], [5.363, 10.098, 20.457], [9.174, 4.466, 22.567], [0.423, 1.615, 24.582], [6.067, 3.445, 18.627], [7.136, 7.308, 19.192], [10.421, 1.017, 15.969], [9.172, 5.719, 24.15], [5.275, 6.217, 19.838], [0.424, 8.303, 23.05], [2.175, 4.465, 22.572], [5.156, 9.998, 16.941], [6.233, 8.037, 15.118], [0.376, 1.73, 18.186], [5.817, 4.628, 12.823], [2.54, 3.542, 18.536], [7.942, 10.256, 11.712], [0.665, 7.605, 16.975], [7.932, 4.51, 11.398], [0.374, 8.588, 20.955], [3.77, 6.882, 17.304], [7.651, 4.681, 16.313], [9.873, 5.727, 11.208], [1.226, 3.414, 14.855], [8.155, 0.73, 14.233], [4.274, 2.722, 17.521]]}, "structure_after_r2SCAN": {"cell_angstrom": [10.5, 10.5, 30.0], "elements": "O O O O Si O O Si O Si O Si O O O O O Si Si O O Si Si Si O Si O O O Si O O O Si Si O O O Si O Si O O Si O Si O O Si O O O O O Si O O O O O O Si O Si Si O O O Si O O Si O O Hf O O O O O Hf O Hf Hf O O O Hf Hf O Hf Hf O O Hf Hf O O O O O O O O O Hf O O Hf Hf O O O O O O O Hf O O O Hf Hf Hf O Hf Hf O O O Hf O O O Hf O O O Hf O Hf O Hf O Pb O Pb Pb O O Cs O O O Pb Pb Cs O Pb", "tags": "111010101100111010101010011111110101000001110000000000011001110011110001112212122212112122222111111122121221212212112121112111222212211221112122111111111111111", "positions_angstrom": [[4.504, 3.112, 11.943], [7.742, 8.126, 10.045], [9.837, 2.836, 11.983], [5.884, 2.443, 5.689], [0.519, 1.832, 11.54], [0.564, 1.267, 5.604], [5.783, 0.32, 13.063], [8.22, 1.629, 8.489], [1.748, 6.915, 9.774], [2.99, 5.992, 10.28], [4.979, 0.571, 7.455], [3.121, 4.092, 7.872], [4.802, 8.838, 11.81], [0.778, 9.366, 10.017], [1.77, 8.613, 12.45], [8.508, 2.124, 5.45], [8.992, 8.26, 15.029], [9.2, 8.319, 6.066], [1.732, 8.433, 9.135], [8.0, 7.351, 5.46], [5.488, 0.453, 10.251], [5.835, 0.018, 8.708], [7.855, 7.307, 14.372], [1.862, 1.843, 8.966], [3.276, 1.653, 5.82], [4.466, 8.036, 9.085], [8.348, 2.057, 10.017], [3.246, 4.776, 9.318], [9.765, 8.38, 11.785], [0.58, 9.321, 11.642], [9.03, 6.057, 9.353], [2.823, 5.765, 11.849], [7.012, 6.582, 7.737], [8.152, 8.581, 11.552], [3.934, 6.487, 6.359], [3.226, 9.037, 9.359], [9.583, 1.3, 7.686], [5.411, 6.386, 5.665], [4.66, 1.943, 6.639], [0.157, 7.94, 5.417], [6.974, 6.236, 6.136], [0.317, 0.344, 12.139], [3.153, 1.991, 9.894], [8.296, 2.892, 11.393], [1.915, 0.639, 7.875], [9.534, 1.0, 6.082], [1.792, 3.168, 8.004], [2.84, 7.321, 5.5], [8.152, 7.243, 8.698], [7.395, 0.229, 8.301], [2.162, 9.77, 5.614], [4.149, 7.168, 7.801], [7.429, 4.682, 5.818], [3.195, 5.057, 6.584], [1.643, 8.293, 5.997], [3.506, 0.619, 11.997], [4.38, 6.911, 10.286], [9.048, 9.944, 5.815], [7.467, 2.858, 7.731], [7.578, 7.62, 12.726], [7.374, 2.164, 12.473], [4.939, 10.422, 11.732], [4.41, 3.12, 7.728], [1.981, 0.748, 6.229], [3.343, 2.164, 11.508], [0.584, 1.764, 9.933], [5.728, 8.905, 8.718], [1.856, 2.555, 12.111], [7.337, 3.072, 6.123], [9.196, 7.953, 7.669], [1.437, 8.235, 7.594], [7.362, 0.617, 12.97], [0.264, -0.284, 19.973], [6.69, 5.719, 17.038], [2.072, -0.299, 23.872], [0.319, 6.099, 24.297], [2.171, 5.433, 19.51], [2.075, 8.947, 22.288], [5.473, 8.032, 18.496], [5.572, 8.955, 22.285], [9.071, -0.298, 23.87], [5.572, 6.428, 22.486], [8.817, -0.452, 15.955], [5.572, -0.296, 23.869], [2.381, 8.275, 18.47], [7.256, -0.334, 20.101], [5.572, 1.178, 22.479], [3.45, 7.592, 12.546], [7.323, 7.541, 22.768], [7.322, 3.659, 24.242], [5.572, 4.954, 23.874], [0.323, 2.287, 22.77], [3.823, 3.658, 24.245], [0.356, 2.831, 20.499], [3.567, 6.685, 18.886], [7.269, 0.946, 18.565], [8.834, 2.396, 18.453], [7.713, 4.885, 19.763], [5.569, 4.424, 14.779], [8.916, -0.344, 18.106], [0.322, 3.657, 24.242], [9.072, 6.423, 22.476], [8.747, 7.523, 18.512], [7.325, 6.101, 24.296], [7.284, 7.669, 20.65], [7.323, 2.291, 22.768], [2.072, 6.42, 22.482], [8.263, 5.746, 14.418], [3.821, 7.539, 22.772], [8.93, 3.417, 20.151], [7.322, 8.909, 24.244], [0.32, 8.907, 24.239], [7.304, 2.385, 20.639], [2.072, 1.17, 22.481], [3.535, -0.191, 20.394], [3.844, 7.755, 20.655], [3.82, 6.1, 24.3], [5.718, 3.748, 20.133], [9.073, 1.173, 22.481], [6.982, 0.312, 16.611], [3.966, 2.852, 20.602], [2.185, 3.594, 20.062], [3.821, 2.29, 22.77], [5.157, 6.134, 15.696], [3.923, 7.013, 14.263], [1.925, 9.118, 20.226], [2.072, 4.95, 23.874], [5.571, 3.706, 22.287], [3.821, 0.85, 24.296], [3.823, 8.908, 24.246], [9.081, 8.881, 19.989], [7.321, 0.852, 24.294], [9.07, 8.951, 22.286], [5.258, 0.249, 18.533], [5.254, 9.369, 20.188], [9.073, 3.7, 22.284], [0.322, 0.848, 24.3], [5.971, 2.795, 18.371], [7.038, 6.622, 18.919], [10.491, 0.431, 15.931], [9.072, 4.953, 23.868], [5.183, 5.521, 19.523], [0.323, 7.536, 22.768], [2.074, 3.699, 22.289], [5.164, 9.449, 16.629], [6.441, 7.661, 15.112], [0.347, 1.098, 18.172], [5.723, 4.823, 12.479], [2.467, 2.84, 18.263], [7.853, 10.148, 11.733], [0.539, 6.808, 16.779], [7.836, 4.411, 11.328], [0.264, 7.792, 20.664], [3.714, 6.077, 16.97], [7.589, 4.087, 15.834], [9.733, 5.716, 11.315], [1.128, 2.842, 15.008], [8.237, 0.452, 14.25], [4.222, 2.011, 17.307]]}, "run_times": ["melt and quench of 2 cells with the learned potential PET-MAD, 64 runs (159 atoms): 3,173 to 6,071 s each on 4 vCPUs (AMD EPYC).", "r²SCAN relaxation, 127 runs (159 atoms): 117 to 1,198 s each on 16 vCPUs (AMD EPYC, Intel Xeon).", "HSE06 single point, 4 runs (159 atoms): 474 to 796 s each on 16 vCPUs (AMD EPYC, Intel Xeon)."]}